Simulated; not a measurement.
{"formula": "LaZn2InAl", "space_group": "I-4m2", "property": "optical response and colour of a metal", "method": {"name": "r²SCAN", "program": "dft", "known_error": "In our tests on 21 metals, its reflectance near 633 nm missed the measured one by 4 percentage points in the median, but by 19 to 28 in copper, TiN and AuAl₂, and in an earlier test by 38 in VN."}, "notes": ["The spectrum is that of independent particles, without local fields or spin–orbit coupling. The free electrons' damping isn't calculated, but taken as 0.1 eV. The transitions between bands are smeared by 0.1 eV, and their lifetimes, which would smooth peaks and dips, are left out.", "A reflectance is a flat surface's at normal incidence, and the colour is that of its mirror reflection in daylight. They and ε are means over polarisations. The film is free-standing and has that mean ε, and the sunlight is AM1.5G. The sphere is far smaller than the wavelength, and a value for a range is a mean over photon energy.", "r²SCAN misplaces the f levels of La, so the transitions from or to them are unreliable.", "The lowest plasmon is taken as the first energy at which ε₁ rises through zero with an ε₂ under 2, or under 5 if that zero is sharp. The strongest peak of energy loss can lie far higher. Over 8 eV ε₁ often grazes zero, so the plasmon can be many eV wide, and another zero could have counted. Its energy hasn't been tested against measurement."], "values": {"unscreened_plasma_energy_of_free_electrons_eV": 4.5, "least_unscreened_plasma_energy_over_polarisations_eV": 3.34, "polarisation_of_plasmon_and_onset": "across c", "lowest_plasmon_eV": 12.82, "interband_onset_eV": null, "reflectance_percent": {"450 nm": 58, "550 nm": 57, "633 nm": 57, "650 nm": 57}, "permittivity_at_633_nm": {"ε1": 2.0, "ε2": 27}, "interband_ε2": {"0.5 eV": 28, "0.75 eV": 30, "1 eV": 33, "1.25 eV": 30, "1.5 eV": 25, "2 eV": 26, "3 eV": 17, "5 eV": 6.6}, "colour_CIELAB": {"L*": 80, "a*": 1, "b*": -1, "C*": 2}, "sunlight_absorbed_by_an_opaque_piece_percent": 41, "daylight_through_a_10_nm_film_percent": 18, "width_of_hyperbolic_range_eV": 0.0, "absorption_of_a_small_sphere_in_water_um2_per_um3": {"400 to 700 nm": 12, "700 to 1350 nm": 4.8}, "mean_interband_ε2_from_800_to_2500_nm": 30}, "structure": {"cell": {"a": 4.336, "c": 11.247}, "sites": [["La", "2a", 0, 0, 0], ["Zn", "4e", 0, 0, 0.3919], ["In", "2c", 0, 0.5, 0.25], ["Al", "2d", 0, 0.5, 0.75]], "relaxed_in": "r²SCAN", "starting_structure": "a calculated one from the Open Quantum Materials Database"}, "ground_state": {"method": "r²SCAN", "program": "dft", "energy_above_hull_meV_per_atom": 16, "magnetic_order": "none"}, "notes_on_the_results": {"notes": ["The free electrons' plasma energy is 4.50 eV (5.0 across c and 3.3 along c). The plasmon is given for light polarised across c, where the crystal conducts best. That polarisation's ε₁ first rises through zero at 1.38 eV, but with an ε₂ of 27 that is too damped to count as a plasmon. The lowest zero that is sharp, or has little loss, is the plasmon at 12.82 eV.", "Up to 8 eV, the mean ε₂ of the transitions between bands has a local peak of 33 at 1.0 eV. For light polarised across c, the ε₂ of the transitions between bands is already over 1 at 0.3 eV, the lowest energy that is looked at, so no onset is given. A clear window, in which it stays under 1 just above the plasmon, is looked for only where the plasmon lies under 5 eV.", "At 633 nm, depending on the polarisation, it reflects 58% across c and 55% along c, a contrast of 3 points.", "The absorption of a small sphere of it in water has no strong, clear peak between 0.5 and 5 eV, but rises to 65 μm² per μm³ by 5 eV. The sphere's plasmon needs ε₁ near −3.5 and a small ε₂.", "From 2.05 eV to 2.87 eV, ε₁ is negative for one polarisation and positive for another, and that is the widest of several such stretches. But to count as hyperbolic it has to be larger in size than ε₂ in both, and no such range is 0.05 eV wide. Within that stretch it comes nearest at 2.63 eV, where ε is −6.9 + 22i across c and 3.3 + 18i along c."]}, "run_times": {"this_property": ["r²SCAN single point with independent-particle optics (5 atoms, 576 k-points, 69 bands, k·p interpolation between the k-points): 48 s on 4 vCPUs (AMD EPYC)."]}}